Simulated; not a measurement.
{"material": "In on 4H-SiC(0001)", "family": "contacts to silicon carbide", "design": {"semiconductor": "4H-SiC", "face": "(0001)", "contact": "In"}, "name": "In on 4H-SiC(0001)", "semiconductor": "4H-SiC", "semiconductor_face": "(0001)", "contact": "In", "contact_structure": "body-centred tetragonal", "contact_space_group": "I4/mmm", "spin": "none, so any magnetic order is left out", "terminating_element": null, "segregated_element": null, "method": "Periodic cells of alternating semiconductor and contact, each with two interfaces and its own orientation of the contact, which takes the strain. The learned potential PET-MAD chose each cell's endings and arrangement. Our DFT code then relaxed all but the semiconductor's middle in r²SCAN (PAW, 480 eV). A barrier joins r²SCAN's Fermi level to the bulk's HSE06 band edges through the electrostatic potential in that middle, with spin–orbit coupling in the valence edge. It is the named face's, and the interface energy is the mean of that face's and the opposite one's. The interface energy is against the bulk semiconductor and the strained contact, whose strain energy is the learned potential's, at the chemical potentials given, and against the pure element for any added atoms. A relaxation has settled once its forces are under 0.12 eV/Å and the next step promises under 0.03 eV, or once they are under 0.35 eV/Å and two steps have gained under 0.03 eV.", "check_against_measurements": {"summary": "This method failed its comparison with measurements on such contacts. Against 8 published barriers of cleanly laid or reacted contacts on bare 6H-SiC, it was 0.39 eV off (root mean square), and 0.18 eV too high on average. Seven more, on oxygen-covered 3C-SiC, were 0.71 eV too low. Over all 15, the difference between two contacts was 0.51 eV off, which is worse than the 0.41 eV of predicting none, and had the right sign in only 12 of 23 pairs that differ by 0.2 eV or more. Most compounds, and interface energies, are unchecked. The calculated gaps are 0.11 to 0.14 eV under the measured ones in Hara's thesis (Kyoto University). So these values are this method's, and aren't known to be a real contact's.", "properties": {}}, "notes": ["on this polar face the barrier is rough, as the potential's slope in the semiconductor's middle is followed in a straight line to the face", "every interface is clean and at 0 K; the search lets the outer 3 to 4 Å of each crystal mix, which for a reactive metal can take up most or all of the contact, as that may be only 11 Å thick", "the search is short and can miss the lowest arrangement, and the barriers have no image lowering or band bending", "the k-mesh is shifted to leave out the zone's centre, so states at a band's very edge aren't sampled; a negative barrier means that the Fermi level lies in the band, and its size is rough", "VASP supplied the band edges' small steps from the k-mesh to the true extrema, and the spin–orbit shift", "the search could add or remove outer atoms, so the element that meets the contact needn't be the one that usually ends this face"], "caution": "Some of these results are doubtful; see the notes after them.", "electron_barrier_eV": 1.24, "hole_barrier_eV": 1.9, "hse06_band_gap_eV": 3.14, "interface_energy_J_per_m2": 1.51, "values_are": "means over the cells", "cells_without_a_result": 0, "barrier_standard_error_eV": 0.14, "barrier_standard_error_is": "from the 0.27 eV by which such a contact's cells usually scatter", "chemical_potentials_against_the_elements_eV": {"Si": -0.36, "C": -0.36, "In": 0.0}, "cells": [{"contact_face": "(100)", "contact_strains_percent": [6.5, -5.1], "area_angstrom2": 32.8, "formula": "C36In16Si36", "electron_barrier_eV": 1.25, "hole_barrier_eV": 1.89, "interface_energy_J_per_m2": 1.43, "rough_electron_barrier_at_the_opposite_face_eV": 2.46, "k_mesh": [6, 6, 1], "largest_force_eV_per_angstrom": 0.069, "relaxation_settled": true, "thickest_mixed_layer_angstrom": 0.0, "contact_atoms": 16, "contact_atoms_over_3.6_angstrom_from_the_semiconductors": 8, "structure_from_the_learned_potential": {"lattice_angstrom": [[6.152, 0.0, 0.0], [-3.076, 5.327, 0.0], [-1.568, -0.867, 34.923]], "species": ["In", "In", "In", "In", "In", "In", "C", "C", "C", "C", "Si", "Si", "Si", "Si", "C", "C", "C", "C", "Si", "Si", "Si", "Si", "C", "C", "C", "C", "Si", "Si", "Si", "Si", "C", "C", "C", "C", "Si", "Si", "Si", "Si", "C", "C", "C", "C", "Si", "Si", "Si", "Si", "C", "C", "C", "C", "Si", "Si", "Si", "Si", "C", "C", "C", "C", "Si", "Si", "Si", "Si", "C", "C", "C", "C", "Si", "Si", "Si", "Si", "C", "C", "C", "C", "Si", "Si", "Si", "Si", "In", "In", "In", "In", "In", "In", "In", "In", "In", "In"], "cartesian_positions_angstrom": [[0.02, -0.012, -15.728], [-1.517, 2.652, -15.729], [-3.076, 5.32, -12.634], [1.538, 2.657, -12.634], [0.0, 5.32, -12.634], [-1.538, 2.657, -12.634], [-3.079, 5.324, -10.353], [-1.541, 2.661, -10.352], [1.535, 2.661, -10.353], [-0.003, 5.325, -10.353], [3.074, 1.773, -9.796], [-0.003, 1.774, -9.796], [-1.54, 4.437, -9.796], [1.535, 4.437, -9.796], [3.074, 1.773, -7.873], [-0.002, 1.773, -7.872], [-1.539, 4.437, -7.873], [1.536, 4.437, -7.872], [4.613, 0.885, -7.256], [1.537, 0.885, -7.256], [-0.0, 3.549, -7.256], [3.075, 3.549, -7.256], [0.0, 3.551, -5.347], [1.538, 0.887, -5.347], [3.076, 3.551, -5.347], [4.614, 0.887, -5.347], [1.538, 4.439, -4.733], [3.076, 1.775, -4.733], [-1.538, 4.438, -4.733], [-0.0, 1.775, -4.733], [1.538, 4.44, -2.836], [3.076, 1.776, -2.836], [-1.538, 4.44, -2.836], [0.0, 1.776, -2.836], [0.0, 0.0, -2.205], [-1.538, 2.664, -2.205], [3.076, 0.0, -2.205], [1.538, 2.664, -2.205], [0.0, 0.0, -0.312], [-1.538, 2.664, -0.312], [3.076, 0.0, -0.312], [1.538, 2.664, -0.312], [1.538, 4.44, 0.312], [3.076, 1.776, 0.312], [-1.538, 4.44, 0.312], [0.0, 1.776, 0.312], [1.538, 4.44, 2.199], [3.076, 1.776, 2.199], [-1.538, 4.44, 2.199], [0.0, 1.776, 2.199], [0.0, 3.552, 2.83], [1.538, 0.888, 2.83], [3.076, 3.552, 2.83], [4.614, 0.888, 2.83], [0.001, 3.553, 4.729], [1.539, 0.889, 4.729], [3.077, 3.553, 4.729], [4.614, 0.889, 4.729], [1.539, 4.441, 5.349], [3.077, 1.777, 5.349], [-1.537, 4.441, 5.349], [0.001, 1.777, 5.349], [0.001, 1.777, 7.242], [1.539, 4.441, 7.243], [3.077, 1.778, 7.244], [-1.537, 4.441, 7.244], [0.001, 5.329, 7.872], [1.538, 2.665, 7.872], [3.077, 5.329, 7.872], [-1.537, 2.666, 7.871], [3.075, 5.33, 9.771], [1.537, 2.666, 9.772], [-0.0, 5.329, 9.771], [-1.538, 2.666, 9.77], [3.076, 1.778, 10.404], [-1.538, 4.442, 10.404], [1.538, 4.442, 10.405], [-0.0, 1.779, 10.404], [3.088, 1.769, 13.101], [-1.526, 4.432, 13.101], [1.55, 4.432, 13.101], [0.012, 1.769, 13.101], [-1.528, 4.439, 16.119], [1.547, 4.439, 16.119], [3.085, 1.775, 16.119], [0.009, 1.775, 16.119], [-1.547, 4.449, 19.193], [-0.01, 1.785, 19.195]]}, "structure_relaxed_in_r2scan": {"lattice_angstrom": [[6.152, 0.0, 0.0], [-3.076, 5.327, 0.0], [-1.571, -0.864, 34.75]], "species": ["In", "In", "In", "In", "In", "In", "C", "C", "C", "C", "Si", "Si", "Si", "Si", "C", "C", "C", "C", "Si", "Si", "Si", "Si", "C", "C", "C", "C", "Si", "Si", "Si", "Si", "C", "C", "C", "C", "Si", "Si", "Si", "Si", "C", "C", "C", "C", "Si", "Si", "Si", "Si", "C", "C", "C", "C", "Si", "Si", "Si", "Si", "C", "C", "C", "C", "Si", "Si", "Si", "Si", "C", "C", "C", "C", "Si", "Si", "Si", "Si", "C", "C", "C", "C", "Si", "Si", "Si", "Si", "In", "In", "In", "In", "In", "In", "In", "In", "In", "In"], "cartesian_positions_angstrom": [[0.019, -0.012, -15.634], [-1.518, 2.652, -15.634], [-3.075, 5.325, -12.607], [1.538, 2.661, -12.6], [0.0, 5.325, -12.6], [-1.538, 2.661, -12.606], [-3.076, 5.325, -10.353], [-1.538, 2.662, -10.353], [1.538, 2.662, -10.351], [0.0, 5.325, -10.351], [3.076, 1.774, -9.786], [-0.0, 1.773, -9.786], [-1.538, 4.437, -9.786], [1.539, 4.438, -9.786], [3.075, 1.775, -7.876], [-0.001, 1.775, -7.876], [-1.538, 4.438, -7.876], [1.537, 4.438, -7.876], [4.613, 0.887, -7.254], [1.537, 0.887, -7.254], [-0.001, 3.551, -7.254], [3.075, 3.551, -7.254], [-0.0, 3.551, -5.35], [1.538, 0.887, -5.351], [3.076, 3.551, -5.351], [4.613, 0.887, -5.351], [1.538, 4.439, -4.731], [3.076, 1.775, -4.731], [-1.538, 4.439, -4.731], [-0.0, 1.775, -4.731], [1.538, 4.44, -2.836], [3.076, 1.776, -2.836], [-1.538, 4.44, -2.836], [0.0, 1.776, -2.836], [0.0, 0.0, -2.205], [-1.538, 2.664, -2.205], [3.076, 0.0, -2.205], [1.538, 2.664, -2.205], [0.0, 0.0, -0.312], [-1.538, 2.664, -0.312], [3.076, 0.0, -0.312], [1.538, 2.664, -0.312], [1.538, 4.44, 0.312], [3.076, 1.776, 0.312], [-1.538, 4.44, 0.312], [0.0, 1.776, 0.312], [1.538, 4.44, 2.199], [3.076, 1.776, 2.199], [-1.538, 4.44, 2.199], [0.0, 1.776, 2.199], [0.0, 3.552, 2.83], [1.538, 0.888, 2.83], [3.076, 3.552, 2.83], [4.614, 0.888, 2.83], [0.0, 3.552, 4.733], [1.538, 0.888, 4.733], [3.076, 3.552, 4.733], [4.614, 0.888, 4.733], [1.538, 4.44, 5.351], [3.076, 1.776, 5.351], [-1.538, 4.44, 5.351], [0.0, 1.776, 5.351], [0.001, 1.776, 7.251], [1.539, 4.44, 7.251], [3.077, 1.776, 7.251], [-1.537, 4.44, 7.251], [0.001, 5.328, 7.876], [1.539, 2.664, 7.876], [3.077, 5.328, 7.876], [-1.537, 2.664, 7.876], [3.076, 5.328, 9.789], [1.538, 2.664, 9.789], [0.0, 5.328, 9.789], [-1.537, 2.664, 9.789], [3.076, 1.776, 10.408], [-1.538, 4.44, 10.41], [1.538, 4.44, 10.408], [0.0, 1.776, 10.409], [3.08, 1.774, 13.079], [-1.534, 4.437, 13.084], [1.542, 4.437, 13.079], [0.004, 1.774, 13.084], [-1.525, 4.436, 16.042], [1.551, 4.436, 16.026], [3.089, 1.772, 16.026], [0.013, 1.772, 16.041], [-1.551, 4.45, 19.152], [-0.013, 1.786, 19.152]]}}, {"contact_face": "(110)", "contact_strains_percent": [6.5, 0.6], "area_angstrom2": 49.2, "formula": "C54In24Si54", "electron_barrier_eV": 1.11, "hole_barrier_eV": 2.03, "interface_energy_J_per_m2": 1.54, "rough_electron_barrier_at_the_opposite_face_eV": 2.35, "k_mesh": [6, 4, 1], "largest_force_eV_per_angstrom": 0.069, "relaxation_settled": true, "thickest_mixed_layer_angstrom": 0.0, "contact_atoms": 24, "contact_atoms_over_3.6_angstrom_from_the_semiconductors": 12, "structure_from_the_learned_potential": {"lattice_angstrom": [[0.0, 5.327, 0.0], [-9.227, 0.0, 0.0], [1.548, -3.192, 35.516]], "species": ["In", "In", "In", "In", "In", "In", "C", "C", "C", "C", "C", "C", "Si", "Si", "Si", "Si", "Si", "Si", "C", "C", "C", "C", "C", "C", "Si", "Si", "Si", "Si", "Si", "Si", "C", "C", "C", "C", "C", "C", "Si", "Si", "Si", "Si", "Si", "Si", "C", "C", "C", "C", "C", "C", "Si", "Si", "Si", "Si", "Si", "Si", "C", "C", "C", "C", "C", "C", "Si", "Si", "Si", "Si", "Si", "Si", "C", "C", "C", "C", "C", "C", "Si", "Si", "Si", "Si", "Si", "Si", "C", "C", "C", "C", "C", "C", "Si", "Si", "Si", "Si", "Si", "Si", "C", "C", "C", "C", "C", "C", "Si", "Si", "Si", "Si", "Si", "Si", "C", "C", "C", "C", "C", "C", "Si", "Si", "Si", "Si", "Si", "Si", "In", "In", "In", "In", "In", "In", "In", "In", "In", "In", "In", "In", "In", "In", "In", "In", "In", "In"], "cartesian_positions_angstrom": [[-4.562, 2.66, -12.641], [-0.058, -0.0, -12.636], [-7.715, 2.651, -12.617], [-3.086, -0.004, -12.658], [-6.134, 5.312, -12.619], [-1.538, 2.662, -12.653], [-4.623, 2.658, -10.359], [-6.158, 5.326, -10.343], [-7.689, 2.661, -10.342], [-9.223, 5.323, -10.357], [-3.084, -0.006, -10.364], [-1.538, 2.659, -10.364], [-7.69, 4.436, -9.791], [-4.622, 4.434, -9.796], [-6.155, 1.772, -9.791], [-9.227, 1.772, -9.795], [-3.08, 1.772, -9.802], [-1.54, 4.437, -9.802], [-6.153, 1.774, -7.87], [-7.692, 4.438, -7.87], [-4.615, 4.436, -7.874], [-3.076, 1.772, -7.879], [-9.229, 1.773, -7.874], [-1.539, 4.435, -7.879], [-6.153, 3.549, -7.254], [-7.69, 0.886, -7.253], [-4.614, 0.884, -7.257], [-9.229, 3.549, -7.255], [-1.539, 0.884, -7.258], [-3.076, 3.548, -7.258], [-9.228, 3.55, -5.347], [-1.538, 0.886, -5.349], [-6.152, 3.55, -5.347], [-7.689, 0.887, -5.346], [-3.076, 3.549, -5.349], [-4.613, 0.886, -5.349], [-7.689, 4.438, -4.733], [-9.228, 1.774, -4.733], [-4.614, 4.438, -4.733], [-6.151, 1.774, -4.733], [-1.539, 4.438, -4.733], [-3.076, 1.773, -4.733], [-7.69, 4.44, -2.836], [-9.227, 1.776, -2.836], [-4.614, 4.44, -2.836], [-6.152, 1.776, -2.836], [-1.538, 4.44, -2.836], [-3.076, 1.776, -2.836], [-6.152, 5.327, -2.205], [-7.69, 2.664, -2.205], [-3.076, 5.327, -2.205], [-4.614, 2.664, -2.205], [0.0, 0.0, -2.205], [-1.538, 2.664, -2.205], [-6.152, 5.327, -0.312], [-7.69, 2.664, -0.312], [-3.076, 5.327, -0.312], [-4.614, 2.664, -0.312], [0.0, 0.0, -0.312], [-1.538, 2.664, -0.312], [-7.69, 4.44, 0.312], [-9.227, 1.776, 0.312], [-4.614, 4.44, 0.312], [-6.152, 1.776, 0.312], [-1.538, 4.44, 0.312], [-3.076, 1.776, 0.312], [-7.69, 4.44, 2.199], [-9.227, 1.776, 2.199], [-4.614, 4.44, 2.199], [-6.152, 1.776, 2.199], [-1.538, 4.44, 2.199], [-3.076, 1.776, 2.199], [-9.227, 3.552, 2.83], [-1.538, 0.888, 2.83], [-6.152, 3.552, 2.83], [-7.69, 0.888, 2.83], [-3.076, 3.552, 2.83], [-4.614, 0.888, 2.83], [-9.227, 3.554, 4.728], [-1.538, 0.891, 4.728], [-6.151, 3.554, 4.73], [-7.689, 0.89, 4.729], [-3.076, 3.554, 4.729], [-4.613, 0.889, 4.73], [-7.689, 4.441, 5.348], [-9.227, 1.778, 5.346], [-4.614, 4.441, 5.35], [-6.151, 1.777, 5.349], [-1.538, 4.442, 5.346], [-3.076, 1.778, 5.348], [-4.614, 4.442, 7.248], [-6.15, 1.778, 7.248], [-3.076, 1.777, 7.243], [-7.687, 4.443, 7.244], [-1.538, 4.44, 7.239], [-9.226, 1.778, 7.24], [-6.151, 5.33, 7.876], [-4.612, 2.666, 7.874], [-7.689, 2.666, 7.869], [-3.074, 5.328, 7.869], [-1.537, 2.665, 7.864], [-9.228, 5.33, 7.864], [-6.153, 5.33, 9.783], [-4.614, 2.667, 9.782], [-7.692, 2.663, 9.772], [-3.074, 5.329, 9.772], [-9.227, 5.33, 9.76], [-1.537, 2.667, 9.76], [-4.61, 4.445, 10.408], [-6.156, 1.781, 10.41], [-9.234, 1.776, 10.396], [-1.531, 4.441, 10.395], [-3.066, 1.78, 10.396], [-7.7, 4.441, 10.399], [-9.187, 1.785, 13.093], [-4.589, 4.435, 13.125], [-1.549, 4.448, 13.091], [-6.142, 1.771, 13.131], [-3.122, 1.765, 13.078], [-7.608, 4.428, 13.082], [-8.976, -0.6, 15.689], [-6.307, 1.869, 16.056], [-4.378, -0.791, 16.049], [-1.824, 2.072, 15.708], [-2.003, -0.644, 17.827], [-8.748, 2.008, 17.758], [-6.684, -0.747, 18.004], [-4.075, 1.934, 18.089], [-4.348, -0.715, 20.144], [-1.69, 2.06, 19.885], [-8.991, -0.603, 19.891], [-6.469, 1.945, 20.13]]}, "structure_relaxed_in_r2scan": {"lattice_angstrom": [[0.0, 5.327, 0.0], [-9.227, 0.0, 0.0], [1.528, -3.694, 35.362]], "species": ["In", "In", "In", "In", "In", "In", "C", "C", "C", "C", "C", "C", "Si", "Si", "Si", "Si", "Si", "Si", "C", "C", "C", "C", "C", "C", "Si", "Si", "Si", "Si", "Si", "Si", "C", "C", "C", "C", "C", "C", "Si", "Si", "Si", "Si", "Si", "Si", "C", "C", "C", "C", "C", "C", "Si", "Si", "Si", "Si", "Si", "Si", "C", "C", "C", "C", "C", "C", "Si", "Si", "Si", "Si", "Si", "Si", "C", "C", "C", "C", "C", "C", "Si", "Si", "Si", "Si", "Si", "Si", "C", "C", "C", "C", "C", "C", "Si", "Si", "Si", "Si", "Si", "Si", "C", "C", "C", "C", "C", "C", "Si", "Si", "Si", "Si", "Si", "Si", "C", "C", "C", "C", "C", "C", "Si", "Si", "Si", "Si", "Si", "Si", "In", "In", "In", "In", "In", "In", "In", "In", "In", "In", "In", "In", "In", "In", "In", "In", "In", "In"], "cartesian_positions_angstrom": [[-4.547, 2.641, -12.605], [-0.07, -0.025, -12.599], [-7.719, 2.669, -12.605], [-3.08, -0.033, -12.617], [-6.127, 5.337, -12.601], [-1.542, 2.63, -12.609], [-4.619, 2.653, -10.353], [-6.156, 5.315, -10.346], [-7.688, 2.651, -10.347], [-9.225, 5.317, -10.349], [-3.079, -0.01, -10.354], [-1.536, 2.654, -10.351], [-7.689, 4.428, -9.78], [-4.619, 4.428, -9.781], [-6.154, 1.763, -9.781], [-9.224, 1.765, -9.78], [-3.079, 1.767, -9.783], [-1.538, 4.431, -9.782], [-6.152, 1.767, -7.873], [-7.691, 4.43, -7.873], [-4.614, 4.431, -7.875], [-3.076, 1.766, -7.876], [-9.228, 1.767, -7.874], [-1.54, 4.43, -7.876], [-6.153, 3.543, -7.25], [-7.69, 0.879, -7.25], [-4.615, 0.88, -7.251], [-9.228, 3.544, -7.251], [-1.538, 0.88, -7.251], [-3.078, 3.543, -7.251], [-9.228, 3.547, -5.349], [-1.538, 0.883, -5.35], [-6.152, 3.547, -5.349], [-7.69, 0.884, -5.349], [-3.076, 3.546, -5.349], [-4.614, 0.883, -5.35], [-7.69, 4.436, -4.73], [-9.228, 1.772, -4.73], [-4.614, 4.436, -4.73], [-6.152, 1.772, -4.73], [-1.539, 4.435, -4.73], [-3.076, 1.771, -4.73], [-7.69, 4.44, -2.836], [-9.227, 1.776, -2.836], [-4.614, 4.44, -2.836], [-6.152, 1.776, -2.836], [-1.538, 4.44, -2.836], [-3.076, 1.776, -2.836], [-6.152, 5.327, -2.205], [-7.69, 2.664, -2.205], [-3.076, 5.327, -2.205], [-4.614, 2.664, -2.205], [0.0, 0.0, -2.205], [-1.538, 2.664, -2.205], [-6.152, 5.327, -0.312], [-7.69, 2.664, -0.312], [-3.076, 5.327, -0.312], [-4.614, 2.664, -0.312], [0.0, 0.0, -0.312], [-1.538, 2.664, -0.312], [-7.69, 4.44, 0.312], [-9.227, 1.776, 0.312], [-4.614, 4.44, 0.312], [-6.152, 1.776, 0.312], [-1.538, 4.44, 0.312], [-3.076, 1.776, 0.312], [-7.69, 4.44, 2.199], [-9.227, 1.776, 2.199], [-4.614, 4.44, 2.199], [-6.152, 1.776, 2.199], [-1.538, 4.44, 2.199], [-3.076, 1.776, 2.199], [-9.227, 3.552, 2.83], [-1.538, 0.888, 2.83], [-6.152, 3.552, 2.83], [-7.69, 0.888, 2.83], [-3.076, 3.552, 2.83], [-4.614, 0.888, 2.83], [-9.226, 3.555, 4.732], [-1.537, 0.891, 4.732], [-6.151, 3.555, 4.733], [-7.689, 0.892, 4.732], [-3.076, 3.555, 4.732], [-4.613, 0.891, 4.733], [-7.688, 4.444, 5.35], [-9.227, 1.78, 5.348], [-4.613, 4.443, 5.35], [-6.151, 1.78, 5.35], [-1.537, 4.443, 5.348], [-3.075, 1.78, 5.348], [-4.613, 4.446, 7.251], [-6.15, 1.782, 7.251], [-3.077, 1.783, 7.248], [-7.687, 4.446, 7.249], [-1.538, 4.446, 7.245], [-9.226, 1.782, 7.246], [-6.15, 5.335, 7.876], [-4.613, 2.671, 7.875], [-7.689, 2.671, 7.872], [-3.074, 5.335, 7.871], [-1.537, 2.67, 7.868], [-9.226, 5.334, 7.869], [-6.148, 5.338, 9.794], [-4.614, 2.674, 9.794], [-7.689, 2.674, 9.783], [-3.072, 5.337, 9.783], [-9.225, 5.338, 9.776], [-1.536, 2.674, 9.775], [-4.607, 4.451, 10.409], [-6.154, 1.787, 10.411], [-9.23, 1.784, 10.405], [-1.531, 4.448, 10.402], [-3.068, 1.786, 10.402], [-7.693, 4.45, 10.406], [-9.207, 1.807, 13.083], [-4.603, 4.454, 13.102], [-1.552, 4.469, 13.082], [-6.161, 1.792, 13.11], [-3.126, 1.786, 13.071], [-7.632, 4.451, 13.075], [-8.994, -0.592, 15.651], [-6.292, 1.898, 16.013], [-4.373, -0.755, 15.997], [-1.81, 2.074, 15.666], [-2.013, -0.664, 17.803], [-8.74, 1.998, 17.71], [-6.663, -0.759, 17.983], [-4.096, 1.922, 18.084], [-4.371, -0.677, 20.155], [-1.673, 2.011, 19.836], [-8.985, -0.647, 19.856], [-6.448, 1.981, 20.146]]}}, {"contact_face": "(112)", "contact_strains_percent": [1.0, -6.2], "area_angstrom2": 73.7, "formula": "C81In38Si81", "electron_barrier_eV": 1.39, "hole_barrier_eV": 1.74, "interface_energy_J_per_m2": 1.56, "rough_electron_barrier_at_the_opposite_face_eV": 2.62, "k_mesh": [4, 4, 1], "largest_force_eV_per_angstrom": 0.09, "relaxation_settled": true, "thickest_mixed_layer_angstrom": 0.0, "contact_atoms": 38, "contact_atoms_over_3.6_angstrom_from_the_semiconductors": 20, "structure_from_the_learned_potential": {"lattice_angstrom": [[-1.538, 7.991, 0.0], [-9.227, 0.0, 0.0], [1.9, -1.046, 36.437]], "species": ["In", "In", "In", "In", "In", "In", "In", "In", "In", "C", "C", "C", "C", "C", "C", "C", "C", "C", "Si", "Si", "Si", "Si", "Si", "Si", "Si", "Si", "Si", "C", "C", "C", "C", "C", "C", "C", "C", "C", "Si", "Si", "Si", "Si", "Si", "Si", "Si", "Si", "Si", "C", "C", "C", "C", "C", "C", "C", "C", "C", "Si", "Si", "Si", "Si", "Si", "Si", "Si", "Si", "Si", "C", "C", "C", "C", "C", "C", "C", "C", "C", "Si", "Si", "Si", "Si", "Si", "Si", "Si", "Si", "Si", "C", "C", "C", "C", "C", "C", "C", "C", "C", "Si", "Si", "Si", "Si", "Si", "Si", "Si", "Si", "Si", "C", "C", "C", "C", "C", "C", "C", "C", "C", "Si", "Si", "Si", "Si", "Si", "Si", "Si", "Si", "Si", "C", "C", "C", "C", "C", "C", "C", "C", "C", "Si", "Si", "Si", "Si", "Si", "Si", "Si", "Si", "Si", "C", "C", "C", "C", "C", "C", "C", "C", "C", "Si", "Si", "Si", "Si", "Si", "Si", "Si", "Si", "Si", "C", "C", "C", "C", "C", "C", "C", "C", "C", "Si", "Si", "Si", "Si", "Si", "Si", "Si", "Si", "Si", "In", "In", "In", "In", "In", "In", "In", "In", "In", "In", "In", "In", "In", "In", "In", "In", "In", "In", "In", "In", "In", "In", "In", "In", "In", "In", "In", "In", "In"], "cartesian_positions_angstrom": [[-4.656, 8.02, -12.631], [-6.18, 5.327, -12.623], [-1.544, 2.672, -12.65], [-7.695, 2.661, -12.6], [-3.041, 5.291, -12.636], [-9.205, -0.003, -12.615], [-9.23, 5.327, -12.674], [-4.602, 2.631, -12.642], [-7.698, 7.98, -12.671], [-1.539, 2.656, -10.362], [-4.617, 7.982, -10.356], [-9.229, 5.324, -10.371], [-3.081, 5.33, -10.356], [-0.004, -0.0, -10.342], [-6.155, 5.321, -10.347], [-7.693, 2.66, -10.336], [-7.694, 7.991, -10.37], [-4.618, 2.666, -10.36], [-3.077, 7.102, -9.794], [-9.228, 1.772, -9.788], [-6.157, 7.098, -9.798], [-7.692, 4.435, -9.791], [-4.618, 4.441, -9.795], [-3.078, 1.771, -9.799], [-1.54, 4.437, -9.803], [-6.156, 1.774, -9.796], [-9.232, 7.101, -9.802], [-3.078, 7.1, -7.872], [-9.228, 7.101, -7.878], [-3.077, 1.773, -7.877], [-6.151, 1.772, -7.874], [-6.154, 7.101, -7.875], [-1.538, 4.437, -7.88], [-4.614, 4.436, -7.873], [-9.232, 1.774, -7.868], [-7.694, 4.44, -7.87], [-1.539, 0.884, -7.254], [-1.538, 6.213, -7.259], [-4.615, 6.212, -7.257], [-9.229, 3.55, -7.255], [-7.692, 6.214, -7.256], [-4.614, 0.885, -7.257], [-6.154, 3.549, -7.257], [-3.076, 3.549, -7.258], [-7.691, 0.886, -7.256], [-1.537, 6.214, -5.35], [-1.539, 0.887, -5.346], [-3.075, 3.551, -5.349], [-7.689, 6.215, -5.347], [-7.688, 0.887, -5.348], [-9.228, 3.551, -5.347], [-4.614, 6.215, -5.348], [-4.612, 0.887, -5.348], [-6.152, 3.55, -5.349], [-9.227, 7.102, -4.734], [-9.227, 1.775, -4.734], [-1.538, 4.439, -4.734], [-6.152, 7.102, -4.733], [-6.151, 1.775, -4.734], [-7.689, 4.439, -4.734], [-3.076, 7.102, -4.734], [-3.076, 1.775, -4.733], [-4.614, 4.438, -4.734], [-9.227, 7.103, -2.836], [-9.227, 1.776, -2.836], [-1.538, 4.44, -2.836], [-6.152, 7.103, -2.836], [-6.152, 1.776, -2.836], [-7.69, 4.44, -2.836], [-3.076, 7.103, -2.836], [-3.076, 1.776, -2.836], [-4.614, 4.44, -2.836], [-6.152, 0.0, -2.205], [-7.69, 2.664, -2.205], [-9.227, 5.327, -2.205], [-3.076, 0.0, -2.205], [-4.614, 2.664, -2.205], [-6.152, 5.327, -2.205], [0.0, 0.0, -2.205], [-1.538, 2.664, -2.205], [-3.076, 5.327, -2.205], [-6.152, 0.0, -0.312], [-7.69, 2.664, -0.312], [-9.227, 5.327, -0.312], [-3.076, 0.0, -0.312], [-4.614, 2.664, -0.312], [-6.152, 5.327, -0.312], [0.0, 0.0, -0.312], [-1.538, 2.664, -0.312], [-3.076, 5.327, -0.312], [-9.227, 7.103, 0.312], [-9.227, 1.776, 0.312], [-1.538, 4.44, 0.312], [-6.152, 7.103, 0.312], [-6.152, 1.776, 0.312], [-7.69, 4.44, 0.312], [-3.076, 7.103, 0.312], [-3.076, 1.776, 0.312], [-4.614, 4.44, 0.312], [-9.227, 7.103, 2.199], [-9.227, 1.776, 2.199], [-1.538, 4.44, 2.199], [-6.152, 7.103, 2.199], [-6.152, 1.776, 2.199], [-7.69, 4.44, 2.199], [-3.076, 7.103, 2.199], [-3.076, 1.776, 2.199], [-4.614, 4.44, 2.199], [-1.538, 6.215, 2.83], [-1.538, 0.888, 2.83], [-3.076, 3.552, 2.83], [-7.69, 6.215, 2.83], [-7.69, 0.888, 2.83], [-9.227, 3.552, 2.83], [-4.614, 6.215, 2.83], [-4.614, 0.888, 2.83], [-6.152, 3.552, 2.83], [-1.538, 6.218, 4.728], [-1.537, 0.888, 4.73], [-3.076, 3.553, 4.729], [-7.689, 6.217, 4.729], [-7.688, 0.89, 4.729], [-9.227, 3.554, 4.73], [-4.613, 6.217, 4.729], [-4.613, 0.89, 4.729], [-6.151, 3.553, 4.729], [-9.227, 7.105, 5.348], [-9.226, 1.777, 5.348], [-1.538, 4.442, 5.347], [-6.151, 7.105, 5.348], [-6.151, 1.778, 5.349], [-7.688, 4.442, 5.349], [-3.075, 7.104, 5.349], [-3.076, 1.778, 5.348], [-4.613, 4.441, 5.349], [-3.076, 1.778, 7.242], [-9.226, 1.777, 7.244], [-1.539, 4.442, 7.242], [-3.075, 7.104, 7.245], [-6.151, 7.106, 7.242], [-7.688, 4.442, 7.244], [-4.613, 4.442, 7.245], [-6.15, 1.778, 7.245], [-9.228, 7.105, 7.243], [-1.538, 2.666, 7.866], [-4.613, 2.667, 7.874], [-3.076, 5.329, 7.875], [-4.613, 7.994, 7.869], [-7.689, 7.993, 7.869], [-9.228, 5.329, 7.868], [-6.15, 5.33, 7.872], [-10.765, 7.993, 7.872], [-7.687, 2.666, 7.872], [-1.54, 2.665, 9.761], [-4.616, 7.995, 9.764], [-3.078, 5.329, 9.783], [-6.152, 5.33, 9.771], [-4.614, 2.667, 9.778], [-1.54, 7.992, 9.778], [-9.23, 5.327, 9.765], [-7.691, 7.994, 9.768], [-7.688, 2.667, 9.777], [-6.149, 1.775, 10.407], [-9.224, 7.099, 10.396], [-1.535, 4.436, 10.402], [-4.618, 4.442, 10.416], [-3.084, 7.11, 10.405], [-3.072, 1.778, 10.403], [-6.152, 7.108, 10.399], [-9.233, 1.785, 10.395], [-7.692, 4.448, 10.404], [-4.61, 4.439, 13.163], [-6.124, 1.778, 13.137], [-1.592, 4.439, 13.107], [-3.058, 7.097, 13.114], [-9.25, 7.13, 13.091], [-3.098, 1.75, 13.098], [-9.166, 1.745, 13.075], [-6.14, 7.086, 13.08], [-7.653, 4.412, 13.101], [-8.726, 5.78, 15.681], [-3.627, 7.444, 15.981], [-6.055, 1.087, 16.003], [-0.941, 2.677, 15.684], [-4.827, 4.284, 16.118], [-2.022, 5.128, 17.377], [-6.254, 6.747, 17.432], [-0.957, 8.302, 17.389], [-3.357, 1.93, 17.436], [-7.537, 3.522, 17.43], [-4.454, 4.884, 19.372], [-8.666, 6.511, 19.417], [-3.314, 8.086, 19.4], [-5.789, 1.68, 19.403], [-0.661, 3.351, 19.439], [-7.146, 4.152, 20.766], [-1.924, 5.746, 21.14], [-5.938, 7.276, 20.781], [0.819, 0.991, 20.892], [-3.215, 2.537, 20.991]]}, "structure_relaxed_in_r2scan": {"lattice_angstrom": [[-1.538, 7.991, 0.0], [-9.227, 0.0, 0.0], [1.879, -1.24, 36.447]], "species": ["In", "In", "In", "In", "In", "In", "In", "In", "In", "C", "C", "C", "C", "C", "C", "C", "C", "C", "Si", "Si", "Si", "Si", "Si", "Si", "Si", "Si", "Si", "C", "C", "C", "C", "C", "C", "C", "C", "C", "Si", "Si", "Si", "Si", "Si", "Si", "Si", "Si", "Si", "C", "C", "C", "C", "C", "C", "C", "C", "C", "Si", "Si", "Si", "Si", "Si", "Si", "Si", "Si", "Si", "C", "C", "C", "C", "C", "C", "C", "C", "C", "Si", "Si", "Si", "Si", "Si", "Si", "Si", "Si", "Si", "C", "C", "C", "C", "C", "C", "C", "C", "C", "Si", "Si", "Si", "Si", "Si", "Si", "Si", "Si", "Si", "C", "C", "C", "C", "C", "C", "C", "C", "C", "Si", "Si", "Si", "Si", "Si", "Si", "Si", "Si", "Si", "C", "C", "C", "C", "C", "C", "C", "C", "C", "Si", "Si", "Si", "Si", "Si", "Si", "Si", "Si", "Si", "C", "C", "C", "C", "C", "C", "C", "C", "C", "Si", "Si", "Si", "Si", "Si", "Si", "Si", "Si", "Si", "C", "C", "C", "C", "C", "C", "C", "C", "C", "Si", "Si", "Si", "Si", "Si", "Si", "Si", "Si", "Si", "In", "In", "In", "In", "In", "In", "In", "In", "In", "In", "In", "In", "In", "In", "In", "In", "In", "In", "In", "In", "In", "In", "In", "In", "In", "In", "In", "In", "In"], "cartesian_positions_angstrom": [[-4.635, 8.021, -12.586], [-6.171, 5.344, -12.591], [-1.531, 2.664, -12.618], [-7.694, 2.663, -12.574], [-3.054, 5.298, -12.596], [-9.21, -0.007, -12.583], [-9.235, 5.322, -12.637], [-4.596, 2.626, -12.598], [-7.697, 7.983, -12.63], [-1.537, 2.66, -10.36], [-4.614, 7.986, -10.348], [-9.227, 5.323, -10.369], [-3.077, 5.328, -10.348], [-0.002, -0.002, -10.338], [-6.152, 5.322, -10.346], [-7.69, 2.659, -10.334], [-7.691, 7.99, -10.366], [-4.614, 2.664, -10.353], [-3.076, 7.1, -9.774], [-9.229, 1.772, -9.772], [-6.155, 7.099, -9.78], [-7.691, 4.436, -9.777], [-4.614, 4.438, -9.778], [-3.075, 1.774, -9.778], [-1.538, 4.437, -9.785], [-6.152, 1.772, -9.779], [-9.227, 7.099, -9.786], [-3.08, 7.099, -7.871], [-9.229, 7.096, -7.878], [-3.079, 1.772, -7.875], [-6.153, 1.769, -7.874], [-6.156, 7.099, -7.875], [-1.539, 4.435, -7.878], [-4.617, 4.435, -7.874], [-9.232, 1.771, -7.869], [-7.694, 4.436, -7.873], [-1.541, 0.884, -7.248], [-1.541, 6.211, -7.252], [-4.617, 6.211, -7.25], [-9.231, 3.548, -7.248], [-7.692, 6.211, -7.249], [-4.616, 0.884, -7.249], [-6.155, 3.547, -7.251], [-3.078, 3.548, -7.251], [-7.692, 0.882, -7.25], [-1.539, 6.213, -5.35], [-1.54, 0.886, -5.348], [-3.076, 3.55, -5.35], [-7.69, 6.213, -5.349], [-7.691, 0.884, -5.349], [-9.229, 3.55, -5.349], [-4.616, 6.214, -5.349], [-4.614, 0.886, -5.349], [-6.153, 3.549, -5.349], [-9.228, 7.1, -4.729], [-9.228, 1.774, -4.73], [-1.539, 4.438, -4.729], [-6.153, 7.102, -4.729], [-6.152, 1.773, -4.73], [-7.691, 4.438, -4.73], [-3.077, 7.102, -4.73], [-3.077, 1.775, -4.729], [-4.615, 4.438, -4.73], [-9.227, 7.103, -2.836], [-9.227, 1.776, -2.836], [-1.538, 4.44, -2.836], [-6.152, 7.103, -2.836], [-6.152, 1.776, -2.836], [-7.69, 4.44, -2.836], [-3.076, 7.103, -2.836], [-3.076, 1.776, -2.836], [-4.614, 4.44, -2.836], [-6.152, 0.0, -2.205], [-7.69, 2.664, -2.205], [-9.227, 5.327, -2.205], [-3.076, 0.0, -2.205], [-4.614, 2.664, -2.205], [-6.152, 5.327, -2.205], [0.0, 0.0, -2.205], [-1.538, 2.664, -2.205], [-3.076, 5.327, -2.205], [-6.152, 0.0, -0.312], [-7.69, 2.664, -0.312], [-9.227, 5.327, -0.312], [-3.076, 0.0, -0.312], [-4.614, 2.664, -0.312], [-6.152, 5.327, -0.312], [0.0, 0.0, -0.312], [-1.538, 2.664, -0.312], [-3.076, 5.327, -0.312], [-9.227, 7.103, 0.312], [-9.227, 1.776, 0.312], [-1.538, 4.44, 0.312], [-6.152, 7.103, 0.312], [-6.152, 1.776, 0.312], [-7.69, 4.44, 0.312], [-3.076, 7.103, 0.312], [-3.076, 1.776, 0.312], [-4.614, 4.44, 0.312], [-9.227, 7.103, 2.199], [-9.227, 1.776, 2.199], [-1.538, 4.44, 2.199], [-6.152, 7.103, 2.199], [-6.152, 1.776, 2.199], [-7.69, 4.44, 2.199], [-3.076, 7.103, 2.199], [-3.076, 1.776, 2.199], [-4.614, 4.44, 2.199], [-1.538, 6.215, 2.83], [-1.538, 0.888, 2.83], [-3.076, 3.552, 2.83], [-7.69, 6.215, 2.83], [-7.69, 0.888, 2.83], [-9.227, 3.552, 2.83], [-4.614, 6.215, 2.83], [-4.614, 0.888, 2.83], [-6.152, 3.552, 2.83], [-1.536, 6.217, 4.731], [-1.537, 0.889, 4.732], [-3.074, 3.554, 4.731], [-7.688, 6.217, 4.731], [-7.688, 0.89, 4.732], [-9.226, 3.553, 4.732], [-4.613, 6.216, 4.732], [-4.612, 0.89, 4.731], [-6.151, 3.553, 4.732], [-9.225, 7.106, 5.348], [-9.226, 1.778, 5.348], [-1.536, 4.442, 5.348], [-6.15, 7.106, 5.348], [-6.149, 1.778, 5.348], [-7.688, 4.442, 5.348], [-3.074, 7.104, 5.347], [-3.074, 1.778, 5.348], [-4.612, 4.441, 5.348], [-3.073, 1.781, 7.247], [-9.222, 1.779, 7.246], [-1.535, 4.445, 7.248], [-3.072, 7.105, 7.244], [-6.147, 7.108, 7.246], [-7.685, 4.443, 7.247], [-4.609, 4.442, 7.246], [-6.147, 1.78, 7.246], [-9.224, 7.107, 7.246], [-1.532, 2.668, 7.867], [-4.611, 2.669, 7.874], [-3.074, 5.331, 7.872], [-4.607, 7.995, 7.866], [-7.686, 7.996, 7.868], [-9.223, 5.331, 7.87], [-6.145, 5.331, 7.87], [-10.763, 7.994, 7.868], [-7.684, 2.668, 7.87], [-1.534, 2.666, 9.776], [-4.607, 7.995, 9.774], [-3.076, 5.329, 9.787], [-6.145, 5.332, 9.777], [-4.614, 2.668, 9.789], [-1.537, 7.993, 9.778], [-9.225, 5.328, 9.781], [-7.691, 7.994, 9.779], [-7.684, 2.668, 9.779], [-6.151, 1.774, 10.408], [-9.227, 7.101, 10.398], [-1.535, 4.437, 10.401], [-4.614, 4.442, 10.418], [-3.074, 7.106, 10.404], [-3.071, 1.777, 10.398], [-6.149, 7.108, 10.392], [-9.224, 1.78, 10.396], [-7.684, 4.445, 10.404], [-4.605, 4.441, 13.129], [-6.128, 1.786, 13.103], [-1.565, 4.474, 13.089], [-3.069, 7.103, 13.08], [-9.244, 7.155, 13.073], [-3.086, 1.769, 13.078], [-9.18, 1.741, 13.045], [-6.151, 7.098, 13.054], [-7.659, 4.404, 13.067], [-8.695, 5.774, 15.606], [-3.647, 7.421, 15.945], [-6.05, 1.098, 15.947], [-1.003, 2.675, 15.622], [-4.825, 4.282, 16.087], [-1.924, 5.161, 17.317], [-6.273, 6.795, 17.442], [-0.929, 8.328, 17.356], [-3.34, 1.961, 17.447], [-7.546, 3.559, 17.438], [-4.452, 4.819, 19.354], [-8.699, 6.477, 19.406], [-3.401, 8.058, 19.427], [-5.757, 1.632, 19.411], [-0.785, 3.326, 19.462], [-7.2, 4.133, 20.766], [-1.911, 5.713, 21.17], [-5.984, 7.219, 20.83], [0.773, 0.993, 20.866], [-3.254, 2.507, 21.113]]}}, {"contact_face": "(101)", "contact_strains_percent": [3.2, -6.1], "area_angstrom2": 65.5, "formula": "C72In37Si72", "electron_barrier_eV": 1.2, "hole_barrier_eV": 1.94, "interface_energy_J_per_m2": 1.49, "rough_electron_barrier_at_the_opposite_face_eV": 2.39, "k_mesh": [4, 4, 1], "largest_force_eV_per_angstrom": 0.069, "relaxation_settled": true, "thickest_mixed_layer_angstrom": 0.0, "contact_atoms": 37, "contact_atoms_over_3.6_angstrom_from_the_semiconductors": 21, "structure_from_the_learned_potential": {"lattice_angstrom": [[-3.076, -5.327, 0.0], [7.689, -7.991, 0.0], [2.453, -1.296, 37.251]], "species": ["In", "In", "In", "In", "In", "In", "In", "In", "In", "In", "In", "In", "In", "In", "In", "C", "C", "C", "C", "C", "C", "C", "C", "Si", "Si", "Si", "Si", "Si", "Si", "Si", "Si", "C", "C", "C", "C", "C", "C", "C", "C", "Si", "Si", "Si", "Si", "Si", "Si", "Si", "Si", "C", "C", "C", "C", "C", "C", "C", "C", "Si", "Si", "Si", "Si", "Si", "Si", "Si", "Si", "C", "C", "C", "C", "C", "C", "C", "C", "Si", "Si", "Si", "Si", "Si", "Si", "Si", "Si", "C", "C", "C", "C", "C", "C", "C", "C", "Si", "Si", "Si", "Si", "Si", "Si", "Si", "Si", "C", "C", "C", "C", "C", "C", "C", "C", "Si", "Si", "Si", "Si", "Si", "Si", "Si", "Si", "C", "C", "C", "C", "C", "C", "C", "C", "Si", "Si", "Si", "Si", "Si", "Si", "Si", "Si", "C", "C", "C", "C", "C", "C", "C", "C", "Si", "Si", "Si", "Si", "Si", "Si", "Si", "Si", "C", "C", "C", "C", "C", "C", "C", "C", "Si", "Si", "Si", "Si", "Si", "Si", "Si", "Si", "In", "In", "In", "In", "In", "In", "In", "In", "In", "In", "In", "In", "In", "In", "In", "In", "In", "In", "In", "In", "In", "In"], "cartesian_positions_angstrom": [[-0.165, -5.169, -15.731], [5.083, -8.192, -15.766], [2.295, -10.106, -15.804], [2.741, -3.268, -15.582], [0.042, -1.737, -15.603], [2.465, -6.702, -15.601], [4.895, -11.652, -15.48], [3.043, -10.652, -12.654], [4.627, -8.012, -12.65], [1.536, -2.676, -12.645], [-0.006, -5.332, -12.633], [3.076, -5.345, -12.649], [-1.534, -2.664, -12.63], [1.545, -7.995, -12.63], [-3.074, -5.339, -12.628], [3.072, -10.657, -10.359], [4.612, -7.994, -10.36], [1.535, -2.666, -10.355], [-0.003, -5.33, -10.352], [3.072, -5.332, -10.355], [1.535, -7.993, -10.347], [-1.542, -2.667, -10.348], [-0.003, -0.002, -10.347], [4.611, -6.219, -9.8], [3.075, -8.882, -9.798], [-0.003, -3.554, -9.794], [3.073, -3.555, -9.796], [1.535, -6.217, -9.794], [-1.54, -6.218, -9.794], [4.609, -11.544, -9.794], [6.147, -8.881, -9.793], [3.076, -8.881, -7.875], [4.613, -6.218, -7.876], [-0.001, -3.553, -7.872], [-1.539, -6.218, -7.872], [3.074, -3.554, -7.874], [1.537, -6.217, -7.873], [6.15, -8.881, -7.872], [4.612, -11.544, -7.872], [1.538, -9.769, -7.257], [3.076, -7.106, -7.257], [-1.539, -4.442, -7.256], [-0.001, -1.778, -7.255], [6.15, -7.105, -7.255], [0.0, -7.106, -7.255], [4.613, -9.769, -7.255], [1.538, -4.442, -7.255], [3.076, -7.104, -5.348], [1.538, -4.44, -5.347], [0.0, -1.776, -5.347], [6.151, -7.104, -5.347], [1.538, -9.768, -5.348], [0.0, -7.104, -5.347], [-1.538, -4.44, -5.348], [4.614, -9.768, -5.347], [4.613, -6.216, -4.733], [3.076, -3.553, -4.733], [-1.538, -6.216, -4.733], [4.614, -11.544, -4.733], [3.076, -8.88, -4.733], [1.538, -6.216, -4.733], [0.0, -3.553, -4.733], [6.152, -8.88, -4.733], [4.614, -6.215, -2.836], [3.076, -3.552, -2.836], [-1.538, -6.215, -2.836], [4.614, -11.543, -2.836], [3.076, -8.879, -2.836], [1.538, -6.215, -2.836], [0.0, -3.552, -2.836], [6.152, -8.879, -2.836], [3.076, -10.655, -2.205], [1.538, -7.991, -2.205], [0.0, -5.327, -2.205], [6.152, -10.655, -2.205], [4.614, -7.991, -2.205], [3.076, -5.327, -2.205], [1.538, -2.664, -2.205], [0.0, 0.0, -2.205], [3.076, -10.655, -0.312], [1.538, -7.991, -0.312], [0.0, -5.327, -0.312], [6.152, -10.655, -0.312], [4.614, -7.991, -0.312], [3.076, -5.327, -0.312], [1.538, -2.664, -0.312], [0.0, 0.0, -0.312], [4.614, -6.215, 0.312], [3.076, -3.552, 0.312], [-1.538, -6.215, 0.312], [4.614, -11.543, 0.312], [3.076, -8.879, 0.312], [1.538, -6.215, 0.312], [0.0, -3.552, 0.312], [6.152, -8.879, 0.312], [4.614, -6.215, 2.199], [3.076, -3.552, 2.199], [-1.538, -6.215, 2.199], [4.614, -11.543, 2.199], [3.076, -8.879, 2.199], [1.538, -6.215, 2.199], [0.0, -3.552, 2.199], [6.152, -8.879, 2.199], [3.076, -7.103, 2.83], [1.538, -4.44, 2.83], [0.0, -1.776, 2.83], [6.152, -7.103, 2.83], [1.538, -9.767, 2.83], [0.0, -7.103, 2.83], [-1.538, -4.44, 2.83], [4.614, -9.767, 2.83], [3.077, -7.102, 4.729], [1.539, -4.439, 4.729], [0.001, -1.775, 4.729], [6.152, -7.102, 4.729], [1.539, -9.766, 4.729], [0.001, -7.103, 4.729], [-1.537, -4.439, 4.729], [4.614, -9.766, 4.729], [4.614, -6.215, 5.348], [3.077, -3.551, 5.348], [-1.537, -6.215, 5.348], [4.614, -11.542, 5.347], [3.076, -8.878, 5.348], [1.539, -6.215, 5.348], [0.001, -3.551, 5.348], [6.152, -8.878, 5.347], [1.538, -6.213, 7.244], [3.076, -3.55, 7.244], [-1.538, -6.213, 7.243], [6.152, -8.877, 7.242], [0.0, -3.55, 7.244], [4.614, -11.54, 7.243], [4.614, -6.213, 7.245], [3.076, -8.876, 7.244], [1.537, -7.989, 7.871], [-0.0, 0.002, 7.869], [0.001, -5.326, 7.87], [1.538, -2.661, 7.869], [3.076, -10.652, 7.869], [-1.538, -2.661, 7.87], [4.614, -7.989, 7.868], [3.075, -5.325, 7.871], [1.536, -7.989, 9.773], [4.613, -7.99, 9.768], [-0.0, -5.326, 9.772], [1.538, -2.662, 9.771], [-0.002, 0.002, 9.771], [-1.539, -2.661, 9.772], [3.075, -10.652, 9.773], [3.073, -5.325, 9.773], [-0.0, -3.548, 10.398], [3.075, -8.873, 10.399], [-1.539, -6.212, 10.397], [4.612, -6.214, 10.396], [4.614, -11.541, 10.398], [3.074, -3.549, 10.409], [1.538, -6.214, 10.409], [6.15, -8.876, 10.406], [0.031, -3.558, 13.103], [3.093, -8.873, 13.107], [6.174, -8.887, 13.1], [3.136, -3.569, 13.122], [1.532, -6.195, 13.124], [-1.525, -6.229, 13.1], [4.628, -6.235, 13.098], [4.645, -11.538, 13.114], [1.072, -2.537, 15.87], [-1.742, -4.491, 15.902], [3.526, -7.511, 15.886], [3.215, -10.918, 15.879], [3.666, -4.074, 16.154], [0.9, -6.023, 16.151], [6.154, -9.016, 16.14], [1.455, -7.97, 18.851], [4.288, -6.061, 18.884], [4.086, -9.467, 18.688], [6.948, -7.528, 18.758], [-0.961, -3.018, 18.768], [-1.187, -6.425, 18.826], [1.66, -4.503, 18.825]]}, "structure_relaxed_in_r2scan": {"lattice_angstrom": [[-3.076, -5.327, 0.0], [7.689, -7.991, 0.0], [2.194, -1.418, 36.756]], "species": ["In", "In", "In", "In", "In", "In", "In", "In", "In", "In", "In", "In", "In", "In", "In", "C", "C", "C", "C", "C", "C", "C", "C", "Si", "Si", "Si", "Si", "Si", "Si", "Si", "Si", "C", "C", "C", "C", "C", "C", "C", "C", "Si", "Si", "Si", "Si", "Si", "Si", "Si", "Si", "C", "C", "C", "C", "C", "C", "C", "C", "Si", "Si", "Si", "Si", "Si", "Si", "Si", "Si", "C", "C", "C", "C", "C", "C", "C", "C", "Si", "Si", "Si", "Si", "Si", "Si", "Si", "Si", "C", "C", "C", "C", "C", "C", "C", "C", "Si", "Si", "Si", "Si", "Si", "Si", "Si", "Si", "C", "C", "C", "C", "C", "C", "C", "C", "Si", "Si", "Si", "Si", "Si", "Si", "Si", "Si", "C", "C", "C", "C", "C", "C", "C", "C", "Si", "Si", "Si", "Si", "Si", "Si", "Si", "Si", "C", "C", "C", "C", "C", "C", "C", "C", "Si", "Si", "Si", "Si", "Si", "Si", "Si", "Si", "C", "C", "C", "C", "C", "C", "C", "C", "Si", "Si", "Si", "Si", "Si", "Si", "Si", "Si", "In", "In", "In", "In", "In", "In", "In", "In", "In", "In", "In", "In", "In", "In", "In", "In", "In", "In", "In", "In", "In", "In"], "cartesian_positions_angstrom": [[-0.089, -5.169, -15.631], [5.155, -8.21, -15.653], [2.43, -10.045, -15.585], [2.83, -3.278, -15.341], [0.103, -1.705, -15.286], [2.531, -6.675, -15.316], [4.977, -11.678, -15.253], [3.033, -10.633, -12.611], [4.641, -8.0, -12.618], [1.534, -2.665, -12.589], [-0.019, -5.318, -12.608], [3.071, -5.326, -12.61], [-1.546, -2.64, -12.603], [1.522, -7.981, -12.603], [-3.089, -5.31, -12.592], [3.068, -10.656, -10.358], [4.603, -7.992, -10.359], [1.528, -2.666, -10.347], [-0.009, -5.328, -10.353], [3.066, -5.331, -10.356], [1.529, -7.993, -10.351], [-1.547, -2.666, -10.353], [-0.009, -0.002, -10.347], [4.605, -6.218, -9.79], [3.067, -8.879, -9.788], [-0.012, -3.556, -9.783], [3.068, -3.554, -9.785], [1.526, -6.217, -9.786], [-1.545, -6.214, -9.783], [4.603, -11.542, -9.785], [6.139, -8.88, -9.784], [3.07, -8.88, -7.877], [4.608, -6.216, -7.878], [-0.006, -3.553, -7.873], [-1.544, -6.217, -7.874], [3.07, -3.554, -7.876], [1.532, -6.217, -7.875], [6.145, -8.88, -7.874], [4.607, -11.544, -7.875], [1.533, -9.768, -7.255], [3.07, -7.104, -7.255], [-1.545, -4.44, -7.253], [-0.007, -1.776, -7.253], [6.144, -7.103, -7.254], [-0.006, -7.104, -7.254], [4.606, -9.767, -7.254], [1.532, -4.441, -7.253], [3.07, -7.103, -5.35], [1.533, -4.439, -5.35], [-0.006, -1.775, -5.35], [6.146, -7.103, -5.35], [1.533, -9.767, -5.35], [-0.005, -7.103, -5.35], [-1.544, -4.439, -5.35], [4.608, -9.766, -5.35], [4.61, -6.216, -4.732], [3.073, -3.552, -4.732], [-1.542, -6.216, -4.732], [4.609, -11.542, -4.732], [3.072, -8.879, -4.732], [1.534, -6.215, -4.732], [-0.004, -3.552, -4.732], [6.147, -8.879, -4.732], [4.614, -6.215, -2.836], [3.076, -3.552, -2.836], [-1.538, -6.215, -2.836], [4.614, -11.543, -2.836], [3.076, -8.879, -2.836], [1.538, -6.215, -2.836], [0.0, -3.552, -2.836], [6.152, -8.879, -2.836], [3.076, -10.655, -2.205], [1.538, -7.991, -2.205], [0.0, -5.327, -2.205], [6.152, -10.655, -2.205], [4.614, -7.991, -2.205], [3.076, -5.327, -2.205], [1.538, -2.664, -2.205], [0.0, 0.0, -2.205], [3.076, -10.655, -0.312], [1.538, -7.991, -0.312], [0.0, -5.327, -0.312], [6.152, -10.655, -0.312], [4.614, -7.991, -0.312], [3.076, -5.327, -0.312], [1.538, -2.664, -0.312], [0.0, 0.0, -0.312], [4.614, -6.215, 0.312], [3.076, -3.552, 0.312], [-1.538, -6.215, 0.312], [4.614, -11.543, 0.312], [3.076, -8.879, 0.312], [1.538, -6.215, 0.312], [0.0, -3.552, 0.312], [6.152, -8.879, 0.312], [4.614, -6.215, 2.199], [3.076, -3.552, 2.199], [-1.538, -6.215, 2.199], [4.614, -11.543, 2.199], [3.076, -8.879, 2.199], [1.538, -6.215, 2.199], [0.0, -3.552, 2.199], [6.152, -8.879, 2.199], [3.076, -7.103, 2.83], [1.538, -4.44, 2.83], [0.0, -1.776, 2.83], [6.152, -7.103, 2.83], [1.538, -9.767, 2.83], [0.0, -7.103, 2.83], [-1.538, -4.44, 2.83], [4.614, -9.767, 2.83], [3.078, -7.102, 4.732], [1.54, -4.438, 4.732], [0.002, -1.775, 4.732], [6.154, -7.102, 4.732], [1.54, -9.766, 4.732], [0.003, -7.102, 4.732], [-1.536, -4.438, 4.732], [4.615, -9.765, 4.732], [4.617, -6.214, 5.353], [3.08, -3.551, 5.353], [-1.534, -6.214, 5.352], [4.617, -11.542, 5.353], [3.078, -8.878, 5.353], [1.542, -6.215, 5.354], [0.004, -3.551, 5.353], [6.155, -8.878, 5.352], [1.545, -6.214, 7.252], [3.083, -3.55, 7.252], [-1.53, -6.214, 7.251], [6.159, -8.879, 7.25], [0.007, -3.551, 7.251], [4.62, -11.542, 7.251], [4.621, -6.215, 7.251], [3.082, -8.877, 7.252], [1.545, -7.99, 7.881], [0.008, -0.0, 7.877], [0.009, -5.327, 7.88], [1.547, -2.663, 7.879], [3.084, -10.654, 7.878], [-1.529, -2.664, 7.877], [4.623, -7.991, 7.878], [3.084, -5.327, 7.879], [1.552, -7.992, 9.793], [4.63, -7.992, 9.786], [0.019, -5.328, 9.791], [1.554, -2.664, 9.787], [0.014, -0.002, 9.786], [-1.521, -2.666, 9.786], [3.091, -10.654, 9.788], [3.092, -5.328, 9.786], [0.018, -3.55, 10.412], [3.093, -8.877, 10.412], [-1.522, -6.214, 10.408], [4.629, -6.216, 10.411], [4.631, -11.544, 10.399], [3.089, -3.554, 10.417], [1.56, -6.216, 10.416], [6.167, -8.882, 10.413], [0.014, -3.564, 13.084], [3.087, -8.882, 13.087], [6.165, -8.889, 13.08], [3.121, -3.57, 13.088], [1.526, -6.202, 13.095], [-1.514, -6.228, 13.076], [4.628, -6.231, 13.074], [4.642, -11.546, 13.059], [1.035, -2.529, 15.746], [-1.806, -4.512, 15.753], [3.503, -7.461, 15.753], [3.22, -10.853, 15.729], [3.625, -4.082, 16.017], [0.864, -5.958, 16.024], [6.141, -8.929, 16.033], [1.433, -8.005, 18.552], [4.221, -6.109, 18.62], [4.074, -9.496, 18.467], [6.884, -7.575, 18.61], [-1.027, -3.078, 18.392], [-1.218, -6.458, 18.586], [1.646, -4.486, 18.694]]}}], "notes_on_the_results": {"notes": ["the learned potential has this contact's own cell up to 4% from r²SCAN's, so its choice of cells, and the strain energy that the interface energy rests on, are less sure"]}, "run_times": ["structure search with the learned potential PET-MAD, 7 runs (88 to 202 atoms): 480 to 886 s each on 16 vCPUs (AMD EPYC, Intel Xeon).", "r²SCAN relaxation in our DFT code, 4 runs (88 to 200 atoms): 77 to 187 s each on 16 vCPUs (AMD EPYC, Intel Xeon).", "r²SCAN single point in our DFT code (88 atoms): 182 s on 16 vCPUs (Intel Xeon).", "r²SCAN single point in our DFT code, 3 runs (132 to 200 atoms): 96 to 219 s each on 16 vCPUs (AMD EPYC, Intel Xeon)."]}